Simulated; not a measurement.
{"formula": "SrAuSb", "space_group": "P-6m2", "property": "Mössbauer parameters", "of": {"nucleus": "197Au"}, "method": {"name": "r²SCAN+rVV10", "program": "dft", "known_error": "Those of linear gold(I) were 11 to 38% too small, and those of square-planar gold(III) up to 1.9 mm/s off, most of all where the measured one is near zero."}, "notes": ["Spin–orbit coupling is left out, which can move the gradients at and beside Au and Sb. In our tests it moved some heavy elements' by next to nothing, and Bi's in Bi₂Se₃ by over half.", "The line was fitted to shifts from −1.47 to +2.45 mm/s, so one outside that range may be further off."], "structure": {"cell": {"a": 4.655, "c": 4.499}, "sites": [["Sr", "1a", 0, 0, 0], ["Au", "1d", "1/3", "2/3", 0.5], ["Sb", "1f", "2/3", "1/3", 0.5]], "relaxed_in": "r²SCAN+rVV10", "starting_structure": "a calculated one from the Alexandria database"}, "values": {"sites": {"Au": {"isomer_shift_mm_per_s": null, "quadrupole_splitting_mm_per_s": 4.09, "Vzz_1e21_V_per_m2": 38.6, "asymmetry": 0, "Vzz_axis": "along c"}}}, "ground_state": {"method": "r²SCAN+rVV10", "program": "dft", "energy_above_hull_meV_per_atom": 41, "magnetic_order": "none"}, "notes_on_the_results": {"notes": ["The parameters are for atoms at rest. Velocities are for the γ ray of 77.3 keV. The splitting has the sign of eQVzz, for the ground level's tabulated quadrupole moment Q of +547 mb (Stone, IAEA, INDC(NDS)-0833, 2021).", "At Au the isomer shift comes out as +3.09 mm/s.", "By Löwdin's projections in the DFT code, Au's d orbitals hold 9.68 electrons, and dxy + dx²−y² − (dxz + dyz)/2 − dz² is −0.05, with z along the axis of Vzz. These counts move charge from anions to cations, so they compare only between sites with like neighbours, and to about 0.03 electron. A positive imbalance makes Vzz more positive, but uneven p orbitals, which aren't counted, often outweigh it.", "The isomer shift is against a source in Pt, from the density at the nucleus by a straight line that is fitted to the measured shifts of 12 sites. It misses those by nearly a fifth of their range, so the shift isn't given as a value.", "The remaining notes are on the crystal's structure and ground state.", "The crystal lies 41 meV per atom above another structure of this formula, in space group P6_3/mmc."]}, "run_times": {"this_property": ["r²SCAN+rVV10 single point with electric field gradients (3 atoms, 14,400 k-points): 2.6 min on 4 vCPUs (Intel Xeon).", "r²SCAN+rVV10 single point with electric field gradients on a coarser k-mesh as a check (3 atoms, 5,400 k-points): 45 s on 4 vCPUs (Intel Xeon).", "r²SCAN+rVV10 single point (3 atoms, 2,940 k-points): 35 s on 4 vCPUs (Intel Xeon).", "Together these used 16 vCPU-minutes."]}}